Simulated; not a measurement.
{"formula": "CeFeH5", "space_group": "Immm", "property": "magnetic ground state among collinear orders", "method": {"name": "r²SCAN", "program": "dft", "known_error": "On compounds of Ce, Yb and the actinides in our tests, it told rightly whether a magnet has a net moment or is an antiferromagnet in 29 of 41, and gave moments to 30 of 43 that have no magnetic order. Its competing phases and elements may have used any of our builds. Put on one zero, their energies agreed within 0.13 meV per atom in nine of ten, but about one magnetic run in fifty ended in another state."}, "notes": ["The moments are spins alone, and a site's is that within a sphere whose radius is about 0.4 of its atom's shortest bond.", "The polarisation is averaged over about 0.1 eV.", "Moments that are too large can reverse the polarisation's sign, as they do in iron.", "r²SCAN leaves the 4f electron of trivalent Ce at the Fermi level, which can make an insulator a metal. A partly filled 4f shell has several states in r²SCAN, and a calculation can end in one that is up to 0.1 eV per atom above the lowest.", "In our tests r²SCAN made most magnetic metals' net moments too large, a few by over half. A weak moment can be several times too large, and even a large one may not be real.", "The moment on Ce is the spin alone, without the orbital moment, which opposes the spin and is usually larger."], "caution": "Some of these results are doubtful; see the notes after them.", "values": {"magnetic_order": "ferrimagnetic", "kind_of_order_is_decided_in_this_method": true, "net_moment_μB_per_formula_unit": 0.38, "magnetisation_T": 0.076, "site_moments_μB": {"Ce": [0.77, 0.67], "Fe": -0.38}, "spin_polarisation_at_fermi_level_percent": 79, "list_of_orders": [{"order": "spins opposed in none of the Fe–Fe pairs at 3.63 Å, half at 4.49 Å, none at 6.67 Å and half of the Ce–Fe pairs at 3.00 Å (0.3 μB on Fe)", "energy_meV_per_magnetic_atom": -20}, {"order": "spins opposed in none of the Fe–Fe pairs at 3.63 Å, half at 4.49 Å, all at 6.67 Å and half of the Ce–Fe pairs at 3.00 Å (0.3 μB on Fe)", "energy_meV_per_magnetic_atom": -20}, {"order": "spins opposed in none of the Fe–Fe pairs at 3.63 Å, half at 4.49 Å, none at 6.67 Å and half of the Ce–Fe pairs at 3.00 Å (0.2 μB on Fe)", "energy_meV_per_magnetic_atom": -20}, {"order": "the ground state's order (spins opposed in none of the Fe–Fe pairs at 3.63 Å, none at 4.49 Å, none at 6.67 Å and all of the Ce–Fe pairs at 3.00 Å)", "energy_meV_per_magnetic_atom": -14.2}, {"order": "parallel spins (0.2 μB on Fe)", "energy_meV_per_magnetic_atom": 0}, {"order": "spins opposed in all of the Fe–Fe pairs at 3.63 Å, half at 4.49 Å, none at 6.67 Å and half of the Ce–Fe pairs at 3.00 Å (1.2 μB on Fe)", "energy_meV_per_magnetic_atom": 173}]}, "structure": {"cell": {"a": 3.64, "b": 4.776, "c": 6.659}, "sites": [["Ce", "2a", 0, 0, 0], ["Fe", "2c", 0.5, 0.5, 0], ["H", "2d", 0.5, 0, 0.5], ["H", "8l", 0, 0.2397, 0.3374]], "relaxed_in": "r²SCAN", "starting_structure": "a calculated one from the Alexandria database"}, "ground_state": {"method": "r²SCAN", "program": "dft", "energy_above_hull_meV_per_atom": 32}, "notes_on_the_results": {"notes": ["By their coarse meshes of k-points, the list's energies can be several meV off.", "This is the lowest state found from 18 collinear starts. The list's distances and energies, per Ce, are from rougher runs with fewer k-points, on the structure relaxed from parallel spins. With the two compared states relaxed and with the full k-points, this state lies 1.6 meV per Ce below the state that parallel spins led to. The order that is lowest in the list ends 17.0 meV per Ce above this one. The list leaves out further states, from −13.6 up.", "In its magnetic order, a distortion shifts atoms by up to 0.02 Å, which is averaged out in the structure that is given.", "It isn't a half-metal: the majority spin has a gap of 0.29 eV, but the Fermi level lies 0.17 eV below it."]}}